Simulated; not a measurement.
{"formula": "Ba3ZnON2", "space_group": "P4/mmm", "property": "quasiparticle band gap", "method": {"name": "G₀W₀ from r²SCAN, without phonons or spin–orbit coupling, but for the values that name the coupling", "program": "dft", "known_error": "In our tests on 25 oxides such as SnO₂, CaO and LaAlO₃, G₀W₀ from r²SCAN missed 12 measured band gaps by 0.4 eV on average, either way, and lay 0.3 above 13 edges of absorption."}, "notes": ["For the gap with spin–orbit coupling, each band edge is moved as the coupling moves it in r²SCAN.", "The DFT code gives the quasiparticle levels, and our own scripts extrapolate them in plane waves and k-points and interpolate them onto a denser mesh of k-points."], "caution": "Some of these results are doubtful; see the notes after them.", "structure": {"cell": {"a": 4.107, "c": 9.167}, "sites": [["Ba", "1a", 0, 0, 0], ["Ba", "2h", 0.5, 0.5, 0.2818], ["Zn", "1b", 0, 0, 0.5], ["O", "1c", 0.5, 0.5, 0], ["N", "2g", 0, 0, 0.3011]], "relaxed_in": "r²SCAN", "starting_structure": "a calculated one from the Materials Project"}, "values": {"band_gap_eV": 1.43, "gap_type": "indirect, but nearly direct", "valence_top_at": "Z", "conduction_bottom_at": "A", "least_direct_gap_eV": 1.47, "least_direct_gap_at": "A", "numerical_error_eV": 0.09, "quasiparticle_weight_at_valence_top": 0.71, "quasiparticle_weight_at_conduction_bottom": 0.78, "gap_between_the_same_states_in_r²SCAN_eV": 0.69, "gap_between_the_same_states_with_bare_exchange_eV": 7.1, "band_gap_with_spin_orbit_eV": 1.37, "least_direct_gap_with_spin_orbit_eV": 1.38}, "ground_state": {"method": "r²SCAN", "program": "dft", "energy_above_hull_meV_per_atom": 9, "band_gap_eV": 0.67, "magnetic_order": "none"}, "notes_on_the_results": {"notes": ["Other k-points, in another valley or along a flat band, lie so near an edge in energy that whether the gap is direct is too close to tell. Taken at face value, the valence band is 0.04 eV lower at A than at Z.", "In r²SCAN the valence-band top is at A, where G₀W₀'s band is too near its own top to tell which is higher.", "On 144 k-points, with the screening and the empty bands cut off at 100 eV, G₀W₀'s gap is an unconverged 1.09 eV. Extrapolating the mesh, from 64 and 144 points, changes that by +0.01 eV. Extrapolating the basis, by runs with harder PAW files and cutoffs of up to 260 eV on a coarser mesh, and by a remainder that is fitted to higher cutoffs in small cells, changes it by +0.33 eV. The numerical error is about ±0.09 eV, mostly from the basis."]}, "run_times": {"this_property": ["G₀W₀@r²SCAN quasiparticle energies with their ground state, 5 runs (7 atoms): from 9 s (4 k-points, 380 bands, 100 eV screening cutoff) to 49 s (4 k-points, 1,505 bands, 260 eV screening cutoff) on 4 vCPUs (AMD EPYC), summing to 2.2 min.", "G₀W₀@r²SCAN quasiparticle energies with their ground state (7 atoms, 144 k-points, 380 bands, 100 eV screening cutoff): 23 s on 16 vCPUs (AMD EPYC).", "r²SCAN single point with band energies (7 atoms, 144 k-points, bands at 29 k-points): 10 s on 4 vCPUs (AMD EPYC).", "r²SCAN+SOC single point with band energies (7 atoms, 100 k-points, with a search for the band edges over many further k-points): 8 s on 16 vCPUs (AMD EPYC).", "Together these used 18 vCPU-minutes."]}}